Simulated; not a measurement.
{"formula": "CrZrTiO6", "space_group": "P4_2nm", "property": "Bader charges", "method": {"name": "r²SCAN+U (U = 1 eV on Cr and 1.4 eV on Ti), with Bader's analysis of the density", "program": "our DFT code", "known_error": "In our tests on over 100 crystals, our DFT code's and VASP's mean charges of an element differed by 0.01 e in the median, and by about 0.3 e at most, in perchlorates, where our DFT code's match a calculation with all the electrons."}, "notes": ["A Bader charge is not an oxidation state: in a salt it's usually smaller, and in an alloy it also counts how the atoms share the space.", "Our own script averages the atoms' charges, and gives any maximum of the density on a bond between two like atoms of a non-metal or metalloid to those atoms.", "The remaining notes are on the crystal's structure and ground state.", "r²SCAN+U can choose the wrong magnetic order, or give one to a crystal that really has none."], "values": {"mean_charges_e": {"Cr": 2.12, "Zr": 2.71, "Ti": 2.42, "O": -1.21}, "mean_basin_volumes_Å3": {"Cr": 6.9, "Zr": 9.9, "Ti": 6.9, "O": 12.4}}, "structure": {"cell": {"a": 4.625, "c": 9.162}, "sites": [["Cr", "2a", 0, 0, 0], ["Zr", "2a", 0, 0, 0.3304], ["Ti", "2a", 0, 0, 0.669], ["O", "4c", 0.1846, 0.1846, 0.8356], ["O", "4c", 0.202, 0.202, 0.1551], ["O", "4c", 0.2088, 0.2088, 0.5076]], "relaxed_in": "r²SCAN+U (U = 1 eV on Cr and 1.4 eV on Ti)", "starting_structure": "a calculated one from the Alexandria database"}, "ground_state": {"method": "r²SCAN+U", "program": "our DFT code", "energy_above_hull_meV_per_atom": 103, "magnetic_order": "ferromagnetic"}, "notes_on_the_results": {"notes": ["The remaining notes are on the crystal's structure and ground state.", "In our tests on oxides of tetravalent or pentavalent Cr, so narrow a gap in r²SCAN with a U was typically a quarter of HSE06's. So it may be several times too narrow, though the only one that we could set against measurement was too wide."]}, "run_times": {"this_property": ["Our DFT code, r²SCAN+U single point with Bader charges (18 atoms, 196 k-points, spin-polarised): 75 s on 4 vCPUs (AMD EPYC)."]}}